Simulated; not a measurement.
{"formula": "PdPt12Zn3", "space_group": "P4/mmm", "property": "optical response and colour of a metal", "method": {"name": "r²SCAN", "program": "dft", "known_error": "In our tests on 21 metals, its reflectance near 633 nm missed the measured one by 4 percentage points in the median, but by 19 to 28 in copper, TiN and AuAl₂, and in an earlier test by 38 in VN."}, "notes": ["The spectrum is that of independent particles, without local fields or spin–orbit coupling. The free electrons' damping isn't calculated, but taken as 0.1 eV. The transitions between bands are smeared by 0.1 eV, and their lifetimes, which would smooth peaks and dips, are left out.", "A reflectance is a flat surface's at normal incidence, and the colour is that of its mirror reflection in daylight. They and ε are means over polarisations. The film is free-standing and has that mean ε, and the sunlight is AM1.5G. The sphere is far smaller than the wavelength, and a value for a range is a mean over photon energy.", "The lowest plasmon is taken as the first energy at which ε₁ rises through zero with an ε₂ under 2, or under 5 if that zero is sharp."], "structure": {"cell": {"a": 3.903, "c": 15.605}, "sites": [["Pd", "1a", 0, 0, 0], ["Pt", "1c", 0.5, 0.5, 0], ["Pt", "1d", 0.5, 0.5, 0.5], ["Pt", "2h", 0.5, 0.5, 0.2514], ["Pt", "4i", 0, 0.5, 0.1282], ["Pt", "4i", 0, 0.5, 0.3755], ["Zn", "1b", 0, 0, 0.5], ["Zn", "2g", 0, 0, 0.2517]], "relaxed_in": "r²SCAN", "starting_structure": "a calculated one from the Alexandria database"}, "values": {"unscreened_plasma_energy_of_free_electrons_eV": 4.9, "least_unscreened_plasma_energy_over_polarisations_eV": 4.68, "polarisation_of_plasmon_and_onset": "none, as they are those of the mean ε", "lowest_plasmon_eV": null, "interband_onset_eV": null, "reflectance_percent": {"450 nm": 61, "550 nm": 69, "633 nm": 71, "650 nm": 72}, "permittivity_at_633_nm": {"ε1": -16, "ε2": 22}, "interband_ε2": {"0.5 eV": 123, "0.75 eV": 96, "1 eV": 69, "1.25 eV": 42, "1.5 eV": 33, "2 eV": 21, "3 eV": 13, "5 eV": 4.7}, "plasmonic_quality_−ε1/ε2_at_633_nm": 0.74, "colour_CIELAB": {"L*": 87, "a*": 0, "b*": 7, "C*": 7}, "sunlight_absorbed_by_an_opaque_piece_percent": 27, "daylight_through_a_10_nm_film_percent": 21, "width_of_hyperbolic_range_eV": 0.0, "absorption_of_a_small_sphere_in_water_um2_per_um3": {"400 to 700 nm": 15, "700 to 1350 nm": 2.6}, "mean_interband_ε2_from_800_to_2500_nm": 68}, "ground_state": {"method": "r²SCAN", "program": "dft", "energy_above_hull_meV_per_atom": 0, "magnetic_order": "none"}, "notes_on_the_results": {"notes": ["The free electrons' plasma energy is 4.90 eV (5.0 across c and 4.7 along c). The mean ε₁ first rises through zero at 5.51 eV, but with an ε₂ of 4.6 that is too damped to count as a plasmon. With such a loss a zero counts only if its width is under a fifth of its energy, and this one's width is 4.30 eV. The mean ε has no plasmon up to 24 eV.", "The mean ε₂ of the transitions between bands is already over 1 at 0.3 eV, the lowest energy that is looked at, so no onset is given.", "The absorption of a small sphere of it in water has no strong, clear peak between 0.5 and 5 eV, but rises to 103 μm² per μm³ by 5 eV. The sphere's plasmon needs ε₁ near −3.5 and a small ε₂.", "From 5.58 eV to 5.92 eV, ε₁ is negative for one polarisation and positive for another, and that is the widest of several such stretches. But to count as hyperbolic it has to be larger in size than ε₂ in both, and no such range is 0.05 eV wide. Within that stretch it comes nearest at 5.68 eV, where ε is −0.22 + 5.1i across c and 0.17 + 4.9i along c."]}, "run_times": {"this_property": ["r²SCAN single point with independent-particle optics (16 atoms, 256 k-points, 128-point k-mesh for the optics, 276 bands, k·p interpolation between the k-points): 6.8 min on 4 vCPUs (Intel Xeon)."]}}